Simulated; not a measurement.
{"material": "TiGe₂ on ZnTe(110)", "family": "semiconductors under one contact", "design": {"semiconductor": "ZnTe", "face": "(110)", "contact": "TiGe2"}, "name": "TiGe₂ on ZnTe(110)", "semiconductor": "ZnTe", "semiconductor_face": "(110)", "contact": "TiGe2", "contact_structure": "C54", "contact_space_group": "Fddd", "spin": "none, so any magnetic order is left out", "terminating_element": null, "segregated_element": null, "method": "Periodic cells of alternating semiconductor and contact, each with two interfaces and its own orientation of the contact, which takes the strain. The learned potential PET-MAD chose each cell's endings and arrangement. Our DFT code then relaxed all but the semiconductor's middle in r²SCAN (PAW, 480 eV). A barrier joins r²SCAN's Fermi level to the bulk's HSE06 band edges through the electrostatic potential in that middle, with spin–orbit coupling in the valence edge. It and the interface energy are means of the cell's two interfaces. The interface energy is against the bulk semiconductor and the strained contact, whose strain energy is the learned potential's, at the chemical potentials given, which are in the middle of any range that is left free, and against the pure element for any added atoms. That with no reservoir has each cell at the potentials that favour it least, of those that the two crystals allow. A relaxation has settled once its forces are under 0.12 eV/Å and the next step promises under 0.03 eV, or once they are under 0.35 eV/Å and two steps have gained under 0.03 eV.", "check_against_measurements": {"summary": "The calculated electron barriers were compared with 84 published values, for cleanly laid metals and a few silicides on 16 semiconductors, and their difference between two semiconductors under one contact was 0.42 eV off (root mean square), or 0.38 eV without two partly finished cases. Diamond, SiC, GaN and ZnO were then set aside, as their barriers had been 0.6 to 1.2 eV off in separate checks of changing the contact, and on the other eleven it was 0.30 eV off, against 0.58 eV for predicting none, with barriers that were 0.16 eV too low on average, and nearly 0.4 eV on ZnS, ZnTe and CdTe. The difference between two contacts on one III–V crystal was worse than predicting none, and so was that between two nitrides or other such compounds on Si or Ge. On Ge, counting a later comparison, six of the seven contacts that were calculated under 0.35 eV measure 0.49 to 0.60. The ordered alloys, InAs, GaSb, AlSb, AlP, BP, BAs, BeTe, CdSe, the polar faces of CdS, compound contacts on any of these but Si and Ge, hole barriers, interface energies and the effect of changing the face are unchecked.", "properties": {"electron barrier": {"bar": "missed, with an error in a change of 0.42 eV, against a bar of 0.40 and 1.50 for predicting no change, once two partly finished cases are counted", "least_change_taken_as_resolved": "0.45 eV"}}, "failed": {"a barrier's change between two contacts on one III–V crystal": "an error in a change of 0.22 eV, against a bar of 0.40 and 0.17 for predicting no change", "a barrier's change between two nitrides or other such compounds on Si or Ge": "an error in a change of 0.36 eV, against a bar of 0.40 and 0.26 for predicting no change"}}, "notes": ["every interface is clean and at 0 K; the search lets the outer 3 to 4 Å of each crystal mix, which for a reactive metal can take up most or all of the contact, as that may be only 11 Å thick", "the search is short and can miss the lowest arrangement, and the barriers have no image lowering or band bending", "the k-mesh is shifted to leave out the zone's centre, so states at a band's very edge aren't sampled; a negative barrier means that the Fermi level lies in the band, and its size is rough", "VASP supplied the band edges' small steps from the k-mesh to the true extrema, and the spin–orbit shift"], "caution": "Some of these results are doubtful; see the notes after them.", "electron_barrier_eV": 1.03, "hole_barrier_eV": 0.93, "hse06_band_gap_eV": 1.96, "interface_energy_J_per_m2": 1.05, "interface_energy_with_no_reservoir_J_per_m2": 1.36, "values_are": "means over the cells", "cells_without_a_result": 0, "barrier_standard_error_eV": 0.07, "barrier_standard_error_is": "from the 0.14 eV by which such a contact's cells usually scatter", "chemical_potentials_against_the_elements_eV": {"Zn": -0.57, "Te": -0.57, "Ti": -0.6, "Ge": -0.3}, "cells": [{"contact_face": "(100)", "contact_strains_percent": [5.7, -0.5], "area_angstrom2": 79.3, "formula": "Ge35Te37Ti21Zn34", "electron_barrier_eV": 1.08, "hole_barrier_eV": 0.88, "interface_energy_J_per_m2": 0.91, "rough_electron_barriers_at_the_semiconductors_upper_and_lower_faces_from_the_field_in_its_middle_eV": [1.2, 0.96], "k_mesh": [4, 2, 1], "largest_force_eV_per_angstrom": 0.112, "relaxation_settled": true, "thickest_mixed_layer_angstrom": 0.3, "contact_atoms": 56, "contact_atoms_over_3.6_angstrom_from_the_semiconductors": 38, "structure_from_the_learned_potential": {"lattice_angstrom": [[0.0, 6.115, 0.0], [-12.971, 0.0, 0.0], [1.156, 2.93, 38.322]], "species": ["Ge", "Ge", "Ti", "Ti", "Ge", "Ge", "Ti", "Ge", "Ti", "Ge", "Ge", "Ge", "Ti", "Ge", "Ti", "Te", "Zn", "Te", "Te", "Zn", "Zn", "Te", "Te", "Zn", "Zn", "Te", "Te", "Zn", "Zn", "Te", "Te", "Zn", "Zn", "Te", "Te", "Te", "Te", "Zn", "Zn", "Zn", "Te", "Te", "Te", "Zn", "Zn", "Zn", "Te", "Te", "Te", "Zn", "Zn", "Zn", "Te", "Te", "Te", "Zn", "Zn", "Zn", "Te", "Te", "Te", "Zn", "Zn", "Zn", "Te", "Te", "Te", "Zn", "Zn", "Zn", "Te", "Zn", "Te", "Te", "Zn", "Zn", "Zn", "Zn", "Te", "Zn", "Te", "Te", "Te", "Te", "Te", "Ti", "Zn", "Ge", "Ti", "Ge", "Ti", "Ge", "Ge", "Ge", "Ge", "Ti", "Ti", "Ge", "Ge", "Ti", "Ti", "Ge", "Ge", "Ge", "Ge", "Ge", "Ge", "Ti", "Ti", "Ti", "Ti", "Ge", "Ge", "Ge", "Ge", "Ge", "Ge", "Ge", "Ge", "Ti", "Ti", "Ti", "Ti", "Ge", "Ge", "Ge", "Ge"], "cartesian_positions_angstrom": [[-1.251, 3.053, -16.391], [-3.396, 1.059, -16.344], [-5.627, 5.166, -16.315], [-12.077, 5.038, -16.206], [-7.694, 3.296, -16.018], [-9.967, 0.814, -15.978], [-5.578, 2.074, -15.111], [-1.058, 0.242, -15.139], [-12.019, 2.172, -15.04], [-7.627, 0.083, -14.971], [-3.687, 4.022, -15.053], [-9.941, 4.072, -14.849], [-2.328, 2.152, -14.043], [-4.422, 0.043, -14.04], [-8.695, 2.056, -13.79], [-0.334, 4.143, -13.54], [-8.942, 5.416, -12.74], [-6.409, 2.019, -12.236], [-10.91, 1.421, -12.21], [-4.433, 0.103, -11.631], [-12.968, 5.943, -11.616], [-2.097, 1.423, -11.429], [-8.702, 4.643, -10.037], [-10.717, 2.931, -9.88], [-6.552, 3.151, -9.786], [-4.353, 4.588, -9.617], [-12.85, 4.489, -9.506], [-2.127, 3.169, -9.477], [-8.655, 6.038, -7.658], [-6.542, 1.55, -7.658], [-10.751, 1.537, -7.625], [-4.375, 0.049, -7.498], [-12.907, 0.052, -7.476], [-2.16, 1.489, -7.479], [0.0, 4.586, -5.405], [-8.647, 4.586, -5.405], [-4.324, 4.586, -5.405], [-10.809, 3.057, -5.405], [-6.486, 3.057, -5.405], [-2.162, 3.057, -5.405], [-10.809, 1.529, -3.243], [-6.486, 1.529, -3.243], [-2.162, 1.529, -3.243], [-8.647, 0.0, -3.243], [-4.324, 0.0, -3.243], [0.0, 0.0, -3.243], [-8.647, 4.586, -1.081], [-4.324, 4.586, -1.081], [0.0, 4.586, -1.081], [-6.486, 3.057, -1.081], [-2.162, 3.057, -1.081], [-10.809, 3.057, -1.081], [-6.486, 1.529, 1.081], [-2.162, 1.529, 1.081], [-10.809, 1.529, 1.081], [-4.324, 0.0, 1.081], [0.0, 0.0, 1.081], [-8.647, 0.0, 1.081], [-4.324, 4.586, 3.243], [0.0, 4.586, 3.243], [-8.647, 4.586, 3.243], [-2.162, 3.057, 3.243], [-10.809, 3.057, 3.243], [-6.486, 3.057, 3.243], [-2.162, 1.529, 5.405], [-10.809, 1.529, 5.405], [-6.486, 1.529, 5.405], [0.0, 0.0, 5.405], [-8.647, 0.0, 5.405], [-4.324, 0.0, 5.405], [-4.308, 4.461, 7.362], [-6.514, 3.048, 7.583], [-0.004, 4.573, 7.599], [-8.65, 4.598, 7.611], [-10.824, 3.037, 7.627], [-2.107, 2.981, 7.624], [-4.323, 0.151, 9.177], [-8.556, 0.119, 9.702], [-10.841, 1.468, 9.83], [-0.037, 5.979, 9.845], [-6.374, 1.62, 9.844], [-2.181, 1.489, 9.837], [-3.918, 4.42, 11.042], [-8.617, 4.81, 11.904], [-0.095, 4.314, 11.987], [-4.395, 1.933, 12.062], [-11.161, 2.346, 12.34], [-2.409, 0.756, 13.347], [-10.833, 5.041, 13.392], [-6.355, 3.079, 13.409], [-4.387, 4.98, 13.512], [-5.809, 0.826, 14.276], [-3.024, 3.004, 14.367], [-12.07, 0.938, 14.424], [-9.769, 2.983, 14.538], [-1.121, 5.04, 14.606], [-7.658, 4.945, 14.608], [-9.756, 0.156, 15.556], [-12.012, 3.8, 15.633], [-7.648, 2.0, 15.748], [-1.143, 1.897, 15.789], [-3.306, 6.07, 15.783], [-5.44, 3.966, 15.818], [0.019, 5.967, 16.991], [-6.55, 6.062, 17.005], [-2.224, 4.001, 17.044], [-8.775, 4.045, 16.98], [-10.865, 1.959, 17.096], [-4.414, 1.934, 17.086], [-4.413, 5.028, 18.253], [-10.873, 4.975, 18.278], [-2.16, 0.95, 18.257], [-8.748, 0.876, 18.265], [-0.065, 2.93, 18.304], [-6.617, 3.016, 18.242], [-3.408, 2.927, 19.54], [-9.707, 2.973, 19.549], [-5.532, 0.96, 19.532], [-11.865, 0.926, 19.584], [-1.148, 4.994, 19.543], [-7.644, 5.027, 19.578], [-7.641, 1.95, 20.817], [-1.152, 1.942, 20.737], [-5.544, 4.071, 20.832], [-11.87, 3.982, 20.729], [-3.364, 6.019, 20.725], [-9.711, 5.958, 20.92]]}, "structure_relaxed_in_r2scan": {"lattice_angstrom": [[0.0, 6.115, 0.0], [-12.971, 0.0, 0.0], [1.171, 2.884, 38.294]], "species": ["Ge", "Ge", "Ti", "Ti", "Ge", "Ge", "Ti", "Ge", "Ti", "Ge", "Ge", "Ge", "Ti", "Ge", "Ti", "Te", "Zn", "Te", "Te", "Zn", "Zn", "Te", "Te", "Zn", "Zn", "Te", "Te", "Zn", "Zn", "Te", "Te", "Zn", "Zn", "Te", "Te", "Te", "Te", "Zn", "Zn", "Zn", "Te", "Te", "Te", "Zn", "Zn", "Zn", "Te", "Te", "Te", "Zn", "Zn", "Zn", "Te", "Te", "Te", "Zn", "Zn", "Zn", "Te", "Te", "Te", "Zn", "Zn", "Zn", "Te", "Te", "Te", "Zn", "Zn", "Zn", "Te", "Zn", "Te", "Te", "Zn", "Zn", "Zn", "Zn", "Te", "Zn", "Te", "Te", "Te", "Te", "Te", "Ti", "Zn", "Ge", "Ti", "Ge", "Ti", "Ge", "Ge", "Ge", "Ge", "Ti", "Ti", "Ge", "Ge", "Ti", "Ti", "Ge", "Ge", "Ge", "Ge", "Ge", "Ge", "Ti", "Ti", "Ti", "Ti", "Ge", "Ge", "Ge", "Ge", "Ge", "Ge", "Ge", "Ge", "Ti", "Ti", "Ti", "Ti", "Ge", "Ge", "Ge", "Ge"], "cartesian_positions_angstrom": [[-1.261, 3.099, -16.351], [-3.397, 1.124, -16.334], [-5.571, 5.249, -16.291], [-12.127, 5.064, -16.222], [-7.675, 3.315, -16.039], [-9.982, 0.865, -15.977], [-5.621, 2.067, -15.113], [-1.043, 0.241, -15.085], [-12.028, 2.179, -15.087], [-7.653, 0.088, -14.986], [-3.74, 3.996, -14.996], [-9.934, 4.037, -14.945], [-2.326, 2.165, -14.028], [-4.379, 0.07, -14.036], [-8.721, 2.064, -13.79], [-0.304, 4.143, -13.528], [-8.925, 5.315, -12.847], [-6.417, 1.981, -12.257], [-10.879, 1.419, -12.173], [-4.428, 0.04, -11.636], [-12.957, 5.965, -11.626], [-2.112, 1.41, -11.421], [-8.685, 4.651, -10.052], [-10.703, 2.944, -9.886], [-6.568, 3.123, -9.808], [-4.361, 4.555, -9.603], [-12.85, 4.497, -9.509], [-2.12, 3.164, -9.496], [-8.66, 6.024, -7.681], [-6.548, 1.543, -7.646], [-10.745, 1.539, -7.616], [-4.38, 0.048, -7.516], [-12.905, 0.059, -7.489], [-2.163, 1.49, -7.473], [0.0, 4.586, -5.405], [-8.647, 4.586, -5.405], [-4.324, 4.586, -5.405], [-10.809, 3.057, -5.405], [-6.486, 3.057, -5.405], [-2.162, 3.057, -5.405], [-10.809, 1.529, -3.243], [-6.486, 1.529, -3.243], [-2.162, 1.529, -3.243], [-8.647, 0.0, -3.243], [-4.324, 0.0, -3.243], [0.0, 0.0, -3.243], [-8.647, 4.586, -1.081], [-4.324, 4.586, -1.081], [0.0, 4.586, -1.081], [-6.486, 3.057, -1.081], [-2.162, 3.057, -1.081], [-10.809, 3.057, -1.081], [-6.486, 1.529, 1.081], [-2.162, 1.529, 1.081], [-10.809, 1.529, 1.081], [-4.324, 0.0, 1.081], [0.0, 0.0, 1.081], [-8.647, 0.0, 1.081], [-4.324, 4.586, 3.243], [0.0, 4.586, 3.243], [-8.647, 4.586, 3.243], [-2.162, 3.057, 3.243], [-10.809, 3.057, 3.243], [-6.486, 3.057, 3.243], [-2.162, 1.529, 5.405], [-10.809, 1.529, 5.405], [-6.486, 1.529, 5.405], [0.0, 0.0, 5.405], [-8.647, 0.0, 5.405], [-4.324, 0.0, 5.405], [-4.311, 4.464, 7.356], [-6.523, 3.058, 7.589], [0.001, 4.58, 7.597], [-8.658, 4.608, 7.61], [-10.824, 3.039, 7.65], [-2.105, 2.993, 7.631], [-4.34, 0.16, 9.182], [-8.554, 0.11, 9.737], [-10.836, 1.485, 9.857], [-0.032, 6.006, 9.846], [-6.387, 1.626, 9.819], [-2.184, 1.502, 9.827], [-3.879, 4.453, 11.059], [-8.604, 4.733, 11.909], [-0.067, 4.378, 12.002], [-4.395, 1.966, 12.052], [-11.096, 2.353, 12.384], [-2.443, 0.768, 13.367], [-10.806, 5.033, 13.426], [-6.388, 3.05, 13.387], [-4.411, 4.947, 13.53], [-5.833, 0.802, 14.257], [-3.025, 3.023, 14.371], [-11.997, 0.947, 14.466], [-9.777, 2.94, 14.591], [-1.122, 5.042, 14.602], [-7.659, 4.936, 14.619], [-9.733, 0.084, 15.616], [-12.01, 3.847, 15.647], [-7.623, 1.995, 15.762], [-1.159, 1.875, 15.752], [-3.376, 6.071, 15.772], [-5.448, 3.943, 15.81], [-0.02, 5.979, 16.981], [-6.544, 6.044, 17.044], [-2.271, 3.984, 17.016], [-8.728, 4.027, 17.027], [-10.886, 1.932, 17.058], [-4.404, 1.965, 17.079], [-4.411, 5.022, 18.272], [-10.867, 4.992, 18.224], [-2.225, 0.909, 18.244], [-8.744, 0.897, 18.278], [-0.055, 2.986, 18.239], [-6.576, 2.998, 18.288], [-3.314, 2.955, 19.519], [-9.743, 2.991, 19.534], [-5.507, 0.943, 19.569], [-11.932, 0.93, 19.502], [-1.128, 5.002, 19.502], [-7.628, 5.04, 19.583], [-7.66, 1.94, 20.836], [-1.13, 1.921, 20.796], [-5.552, 4.052, 20.826], [-11.923, 3.962, 20.72], [-3.298, 6.043, 20.725], [-9.78, 5.956, 20.823]]}}, {"contact_face": "(010)", "contact_strains_percent": [-0.9, -3.1], "area_angstrom2": 105.8, "formula": "Ge60Te53Ti36Zn51", "electron_barrier_eV": 0.92, "hole_barrier_eV": 1.04, "interface_energy_J_per_m2": 1.07, "k_mesh": [4, 2, 1], "largest_force_eV_per_angstrom": 0.064, "relaxation_settled": true, "thickest_mixed_layer_angstrom": 1.4, "contact_atoms": 96, "contact_atoms_over_3.6_angstrom_from_the_semiconductors": 65, "structure_from_the_learned_potential": {"lattice_angstrom": [[-8.647, 0.0, 0.0], [-4.324, -12.229, 0.0], [4.336, 4.633, 42.84]], "species": ["Ge", "Ge", "Ge", "Ge", "Ge", "Ti", "Ti", "Ti", "Ti", "Ti", "Ge", "Ge", "Ge", "Ge", "Ge", "Ge", "Ge", "Ge", "Ge", "Ge", "Zn", "Ti", "Ti", "Ti", "Ti", "Ti", "Te", "Zn", "Te", "Te", "Te", "Zn", "Te", "Te", "Zn", "Zn", "Zn", "Te", "Te", "Zn", "Zn", "Zn", "Te", "Te", "Te", "Zn", "Te", "Zn", "Te", "Te", "Zn", "Te", "Zn", "Zn", "Te", "Zn", "Te", "Te", "Te", "Te", "Zn", "Zn", "Zn", "Zn", "Te", "Te", "Te", "Te", "Zn", "Zn", "Zn", "Zn", "Te", "Te", "Te", "Te", "Zn", "Zn", "Zn", "Zn", "Te", "Te", "Te", "Te", "Zn", "Zn", "Zn", "Zn", "Te", "Te", "Te", "Te", "Zn", "Zn", "Zn", "Zn", "Te", "Te", "Te", "Te", "Zn", "Zn", "Zn", "Zn", "Te", "Te", "Zn", "Zn", "Zn", "Te", "Zn", "Te", "Zn", "Te", "Zn", "Zn", "Zn", "Te", "Te", "Te", "Te", "Zn", "Te", "Zn", "Te", "Zn", "Te", "Zn", "Ti", "Te", "Ge", "Ge", "Ti", "Ti", "Ti", "Ti", "Ti", "Ge", "Ge", "Ge", "Ge", "Ge", "Ge", "Ge", "Ge", "Ti", "Ti", "Ti", "Ti", "Ti", "Ge", "Ge", "Ge", "Ge", "Ge", "Ge", "Ge", "Ge", "Ge", "Ge", "Ti", "Ti", "Ti", "Ti", "Ti", "Ge", "Ge", "Ge", "Ge", "Ge", "Ge", "Ge", "Ge", "Ge", "Ge", "Ti", "Ti", "Ti", "Ti", "Ti", "Ge", "Ge", "Ge", "Ge", "Ge", "Ge", "Ge", "Ge", "Ge", "Ge", "Ti", "Ti", "Ti", "Ti", "Ti", "Ge", "Ge", "Ge", "Ge", "Ge"], "cartesian_positions_angstrom": [[-6.317, -10.71, -18.686], [-6.32, -0.908, -18.461], [-10.614, -8.266, -18.434], [-6.405, -5.783, -18.408], [-1.989, -3.43, -18.309], [-8.462, -11.935, -17.819], [-4.149, -9.479, -17.839], [-8.48, -2.144, -17.788], [-4.216, -4.576, -17.75], [-8.508, -7.012, -17.565], [-8.512, -9.498, -17.09], [-4.109, -7.002, -17.032], [-12.692, -11.926, -16.973], [-4.192, -2.156, -16.943], [-8.599, -4.534, -16.62], [-6.244, -8.32, -16.596], [-1.989, -0.924, -16.483], [-6.348, -3.476, -16.231], [-10.37, -10.744, -16.043], [-2.178, -5.668, -15.954], [-6.248, -10.749, -16.003], [-10.713, -8.23, -15.692], [-6.334, -0.982, -15.654], [-6.35, -5.989, -15.607], [-2.078, -3.168, -15.317], [-3.788, -10.618, -14.59], [-8.412, -7.456, -14.159], [-6.434, -9.306, -13.999], [-8.555, -1.38, -13.938], [-4.19, -7.722, -13.885], [-4.206, -1.542, -13.863], [-6.364, -3.081, -13.772], [-2.094, -4.421, -12.264], [-10.858, -10.639, -12.037], [-8.725, -6.064, -11.904], [-4.097, -6.06, -11.795], [-8.715, -12.179, -11.777], [-6.419, -4.695, -11.787], [-6.503, -10.701, -11.755], [-12.945, -12.198, -11.67], [-2.16, -3.104, -9.904], [-10.846, -9.186, -9.783], [-8.699, -7.618, -9.768], [-4.311, -1.541, -9.693], [-4.304, -7.604, -9.685], [-6.499, -9.084, -9.669], [-8.64, -1.586, -9.653], [-6.454, -3.067, -9.666], [-2.161, -4.548, -7.64], [-10.804, -10.697, -7.603], [-8.683, -6.122, -7.564], [-6.483, -10.684, -7.568], [-4.316, 0.004, -7.54], [-8.644, 0.011, -7.533], [-6.494, -4.617, -7.547], [-4.295, -6.088, -7.52], [-8.647, -7.643, -5.405], [-4.324, -7.643, -5.405], [-4.324, -1.529, -5.405], [-8.647, -1.529, -5.405], [-6.486, -3.057, -5.405], [-2.162, -3.057, -5.405], [-6.486, -9.172, -5.405], [-10.809, -9.172, -5.405], [-6.486, -4.586, -3.243], [-2.162, -4.586, -3.243], [-6.486, -10.701, -3.243], [-10.809, -10.701, -3.243], [-8.647, -12.229, -3.243], [-4.324, -12.229, -3.243], [-4.324, -6.115, -3.243], [-8.647, -6.115, -3.243], [-4.324, -1.529, -1.081], [-8.647, -1.529, -1.081], [-4.324, -7.643, -1.081], [-8.647, -7.643, -1.081], [-6.486, -9.172, -1.081], [-10.809, -9.172, -1.081], [-2.162, -3.057, -1.081], [-6.486, -3.057, -1.081], [-6.486, -10.701, 1.081], [-10.809, -10.701, 1.081], [-2.162, -4.586, 1.081], [-6.486, -4.586, 1.081], [-4.324, -6.115, 1.081], [-8.647, -6.115, 1.081], [-4.324, -12.229, 1.081], [-8.647, -12.229, 1.081], [-4.324, -7.643, 3.243], [-8.647, -7.643, 3.243], [-8.647, -1.529, 3.243], [-4.324, -1.529, 3.243], [-2.162, -3.057, 3.243], [-6.486, -3.057, 3.243], [-10.809, -9.172, 3.243], [-6.486, -9.172, 3.243], [-2.162, -4.586, 5.405], [-6.486, -4.586, 5.405], [-10.809, -10.701, 5.405], [-6.486, -10.701, 5.405], [-4.324, -12.229, 5.405], [-8.647, -12.229, 5.405], [-8.647, -6.115, 5.405], [-4.324, -6.115, 5.405], [-8.667, -1.573, 7.518], [-8.649, -7.641, 7.55], [-6.466, -3.063, 7.541], [-10.79, -9.181, 7.551], [-6.483, -9.168, 7.56], [-4.296, -7.666, 7.586], [-2.196, -3.088, 7.59], [-4.325, -1.512, 7.59], [-4.356, -12.089, 9.489], [-6.425, -4.744, 9.62], [-8.714, -6.111, 9.695], [-8.635, -12.166, 9.711], [-4.23, -6.234, 9.786], [-10.835, -10.685, 9.753], [-6.493, -10.604, 9.794], [-2.186, -4.547, 9.841], [-8.513, -1.689, 11.472], [-6.279, -3.018, 11.536], [-8.983, -7.786, 11.72], [-6.608, -8.958, 11.914], [-4.24, -1.409, 11.939], [-2.125, -3.152, 12.144], [-4.452, -7.37, 12.234], [-11.066, -9.5, 12.26], [-11.706, -12.118, 13.309], [-7.436, -4.811, 13.503], [-5.523, -11.964, 13.99], [-7.032, -9.944, 14.14], [-4.242, -9.64, 14.252], [-8.586, -2.288, 14.303], [-8.436, -7.224, 14.355], [-8.395, -12.175, 14.38], [-4.602, -5.46, 14.526], [-2.353, -3.612, 14.598], [-10.645, -8.499, 14.917], [-6.211, -1.426, 14.985], [-10.704, -6.029, 15.396], [-10.602, -10.978, 15.397], [-6.256, -8.051, 15.549], [-2.057, -1.223, 15.747], [-6.221, -3.832, 15.86], [-8.572, -4.802, 16.243], [-8.513, -9.68, 16.347], [-8.415, -0.008, 16.392], [-4.19, -2.395, 16.458], [-4.047, -7.319, 16.531], [-4.167, -9.798, 17.009], [-8.479, -2.43, 17.059], [-8.456, -7.218, 17.082], [-8.498, -12.129, 17.114], [-4.115, -4.873, 17.173], [-10.615, -8.523, 17.754], [-6.299, -6.051, 17.867], [-1.978, -3.619, 17.806], [-6.334, -1.181, 17.8], [-6.316, -10.954, 17.755], [-10.643, -10.958, 18.556], [-6.317, -8.508, 18.503], [-10.646, -6.065, 18.549], [-6.316, -3.616, 18.649], [-2.004, -1.174, 18.553], [-8.47, -9.73, 19.228], [-4.153, -7.318, 19.283], [-8.489, -4.837, 19.23], [-4.156, -2.386, 19.278], [-12.815, -12.188, 19.226], [-8.478, -7.29, 20.027], [-4.154, -4.85, 20.047], [-8.484, -2.392, 20.058], [-8.489, -12.166, 20.048], [-4.153, -9.762, 20.032], [-6.318, -6.069, 20.74], [-1.998, -3.612, 20.699], [-6.321, -1.174, 20.714], [-6.321, -10.959, 20.708], [-10.639, -8.53, 20.683], [-6.326, -8.522, 21.428], [-10.632, -6.08, 21.42], [-6.312, -3.618, 21.469], [-2.001, -1.163, 21.444], [-10.652, -10.967, 21.47], [-8.492, -9.737, 22.199], [-4.154, -7.314, 22.175], [-8.469, -4.832, 22.183], [-4.17, -2.377, 22.219], [-12.806, -12.184, 22.238], [-8.499, -12.177, 23.023], [-4.172, -9.746, 22.945], [-8.469, -7.283, 22.966], [-4.155, -4.854, 22.904], [-8.477, -2.39, 22.94], [-6.335, -10.954, 23.63], [-10.634, -8.579, 23.661], [-6.302, -6.068, 23.591], [-2.017, -3.579, 23.571], [-6.323, -1.192, 23.684]]}, "structure_relaxed_in_r2scan": {"lattice_angstrom": [[-8.647, 0.0, 0.0], [-4.324, -12.229, 0.0], [4.343, 4.661, 42.842]], "species": ["Ge", "Ge", "Ge", "Ge", "Ge", "Ti", "Ti", "Ti", "Ti", "Ti", "Ge", "Ge", "Ge", "Ge", "Ge", "Ge", "Ge", "Ge", "Ge", "Ge", "Zn", "Ti", "Ti", "Ti", "Ti", "Ti", "Te", "Zn", "Te", "Te", "Te", "Zn", "Te", "Te", "Zn", "Zn", "Zn", "Te", "Te", "Zn", "Zn", "Zn", "Te", "Te", "Te", "Zn", "Te", "Zn", "Te", "Te", "Zn", "Te", "Zn", "Zn", "Te", "Zn", "Te", "Te", "Te", "Te", "Zn", "Zn", "Zn", "Zn", "Te", "Te", "Te", "Te", "Zn", "Zn", "Zn", "Zn", "Te", "Te", "Te", "Te", "Zn", "Zn", "Zn", "Zn", "Te", "Te", "Te", "Te", "Zn", "Zn", "Zn", "Zn", "Te", "Te", "Te", "Te", "Zn", "Zn", "Zn", "Zn", "Te", "Te", "Te", "Te", "Zn", "Zn", "Zn", "Zn", "Te", "Te", "Zn", "Zn", "Zn", "Te", "Zn", "Te", "Zn", "Te", "Zn", "Zn", "Zn", "Te", "Te", "Te", "Te", "Zn", "Te", "Zn", "Te", "Zn", "Te", "Zn", "Ti", "Te", "Ge", "Ge", "Ti", "Ti", "Ti", "Ti", "Ti", "Ge", "Ge", "Ge", "Ge", "Ge", "Ge", "Ge", "Ge", "Ti", "Ti", "Ti", "Ti", "Ti", "Ge", "Ge", "Ge", "Ge", "Ge", "Ge", "Ge", "Ge", "Ge", "Ge", "Ti", "Ti", "Ti", "Ti", "Ti", "Ge", "Ge", "Ge", "Ge", "Ge", "Ge", "Ge", "Ge", "Ge", "Ge", "Ti", "Ti", "Ti", "Ti", "Ti", "Ge", "Ge", "Ge", "Ge", "Ge", "Ge", "Ge", "Ge", "Ge", "Ge", "Ti", "Ti", "Ti", "Ti", "Ti", "Ge", "Ge", "Ge", "Ge", "Ge"], "cartesian_positions_angstrom": [[-6.315, -10.73, -18.699], [-6.328, -0.931, -18.486], [-10.619, -8.281, -18.473], [-6.371, -5.811, -18.443], [-1.992, -3.422, -18.381], [-8.482, -11.958, -17.84], [-4.152, -9.474, -17.852], [-8.474, -2.153, -17.796], [-4.202, -4.593, -17.786], [-8.491, -7.035, -17.682], [-8.54, -9.505, -17.083], [-4.111, -7.025, -17.058], [-12.705, -11.918, -17.001], [-4.2, -2.173, -16.954], [-8.59, -4.577, -16.752], [-6.256, -8.337, -16.591], [-2.024, -0.927, -16.411], [-6.332, -3.524, -16.228], [-10.352, -10.784, -15.997], [-2.186, -5.676, -15.969], [-6.292, -10.75, -16.014], [-10.712, -8.248, -15.707], [-6.349, -1.01, -15.659], [-6.306, -6.032, -15.581], [-2.064, -3.159, -15.286], [-3.852, -10.568, -14.634], [-8.413, -7.426, -14.178], [-6.428, -9.262, -14.005], [-8.554, -1.408, -13.935], [-4.194, -7.652, -13.914], [-4.195, -1.55, -13.874], [-6.354, -3.084, -13.767], [-2.085, -4.413, -12.21], [-10.86, -10.627, -12.052], [-8.716, -6.051, -11.907], [-4.092, -6.046, -11.784], [-8.721, -12.169, -11.81], [-6.413, -4.686, -11.778], [-6.496, -10.691, -11.783], [-12.936, -12.191, -11.685], [-2.162, -3.089, -9.889], [-10.837, -9.201, -9.796], [-8.693, -7.625, -9.767], [-4.308, -1.521, -9.697], [-4.289, -7.611, -9.678], [-6.489, -9.08, -9.697], [-8.64, -1.574, -9.653], [-6.448, -3.051, -9.678], [-2.16, -4.549, -7.622], [-10.8, -10.695, -7.592], [-8.681, -6.118, -7.578], [-6.48, -10.676, -7.568], [-4.312, 0.012, -7.549], [-8.643, 0.02, -7.543], [-6.492, -4.609, -7.543], [-4.297, -6.084, -7.53], [-8.647, -7.643, -5.405], [-4.324, -7.643, -5.405], [-4.324, -1.529, -5.405], [-8.647, -1.529, -5.405], [-6.486, -3.057, -5.405], [-2.162, -3.057, -5.405], [-6.486, -9.172, -5.405], [-10.809, -9.172, -5.405], [-6.486, -4.586, -3.243], [-2.162, -4.586, -3.243], [-6.486, -10.701, -3.243], [-10.809, -10.701, -3.243], [-8.647, -12.229, -3.243], [-4.324, -12.229, -3.243], [-4.324, -6.115, -3.243], [-8.647, -6.115, -3.243], [-4.324, -1.529, -1.081], [-8.647, -1.529, -1.081], [-4.324, -7.643, -1.081], [-8.647, -7.643, -1.081], [-6.486, -9.172, -1.081], [-10.809, -9.172, -1.081], [-2.162, -3.057, -1.081], [-6.486, -3.057, -1.081], [-6.486, -10.701, 1.081], [-10.809, -10.701, 1.081], [-2.162, -4.586, 1.081], [-6.486, -4.586, 1.081], [-4.324, -6.115, 1.081], [-8.647, -6.115, 1.081], [-4.324, -12.229, 1.081], [-8.647, -12.229, 1.081], [-4.324, -7.643, 3.243], [-8.647, -7.643, 3.243], [-8.647, -1.529, 3.243], [-4.324, -1.529, 3.243], [-2.162, -3.057, 3.243], [-6.486, -3.057, 3.243], [-10.809, -9.172, 3.243], [-6.486, -9.172, 3.243], [-2.162, -4.586, 5.405], [-6.486, -4.586, 5.405], [-10.809, -10.701, 5.405], [-6.486, -10.701, 5.405], [-4.324, -12.229, 5.405], [-8.647, -12.229, 5.405], [-8.647, -6.115, 5.405], [-4.324, -6.115, 5.405], [-8.676, -1.578, 7.512], [-8.647, -7.627, 7.55], [-6.472, -3.059, 7.554], [-10.78, -9.177, 7.56], [-6.482, -9.153, 7.571], [-4.286, -7.661, 7.581], [-2.203, -3.098, 7.619], [-4.326, -1.518, 7.577], [-4.354, -12.081, 9.482], [-6.418, -4.736, 9.612], [-8.718, -6.092, 9.715], [-8.642, -12.153, 9.686], [-4.213, -6.207, 9.786], [-10.838, -10.683, 9.737], [-6.496, -10.606, 9.78], [-2.178, -4.521, 9.888], [-8.487, -1.654, 11.493], [-6.263, -3.007, 11.53], [-9.029, -7.788, 11.699], [-6.658, -8.956, 11.9], [-4.219, -1.407, 11.897], [-2.082, -3.101, 12.235], [-4.517, -7.393, 12.196], [-11.104, -9.517, 12.281], [-11.737, -12.084, 13.337], [-7.552, -4.826, 13.436], [-5.505, -11.941, 14.009], [-7.096, -9.946, 14.102], [-4.211, -9.611, 14.318], [-8.544, -2.27, 14.335], [-8.417, -7.227, 14.37], [-8.314, -12.224, 14.376], [-5.21, -5.902, 14.656], [-2.273, -3.54, 14.7], [-10.632, -8.473, 14.891], [-6.135, -1.401, 14.92], [-10.739, -6.008, 15.524], [-10.573, -10.968, 15.447], [-6.254, -8.137, 15.595], [-2.025, -1.186, 15.792], [-6.238, -3.764, 15.873], [-8.531, -4.81, 16.213], [-8.49, -9.668, 16.327], [-8.384, -0.01, 16.362], [-4.166, -2.383, 16.458], [-4.035, -7.328, 16.569], [-4.182, -9.806, 17.047], [-8.467, -2.433, 17.107], [-8.484, -7.228, 17.103], [-8.485, -12.11, 17.128], [-4.134, -4.858, 17.141], [-10.614, -8.532, 17.78], [-6.309, -6.045, 17.724], [-1.975, -3.622, 17.812], [-6.317, -1.174, 17.801], [-6.307, -10.964, 17.802], [-10.625, -10.955, 18.58], [-6.304, -8.508, 18.523], [-10.639, -6.065, 18.55], [-6.303, -3.604, 18.666], [-1.983, -1.186, 18.592], [-8.457, -9.731, 19.253], [-4.16, -7.289, 19.3], [-8.459, -4.854, 19.222], [-4.143, -2.38, 19.281], [-12.794, -12.179, 19.25], [-8.462, -7.293, 20.025], [-4.154, -4.833, 20.034], [-8.472, -2.395, 20.032], [-8.479, -12.169, 20.059], [-4.146, -9.738, 20.029], [-6.301, -6.062, 20.703], [-1.985, -3.609, 20.673], [-6.316, -1.177, 20.704], [-6.305, -10.951, 20.692], [-10.628, -8.53, 20.683], [-6.314, -8.513, 21.442], [-10.625, -6.077, 21.398], [-6.308, -3.615, 21.477], [-1.992, -1.164, 21.455], [-10.637, -10.962, 21.481], [-8.478, -9.736, 22.173], [-4.144, -7.302, 22.177], [-8.459, -4.839, 22.168], [-4.166, -2.371, 22.199], [-12.792, -12.179, 22.202], [-8.483, -12.172, 23.03], [-4.147, -9.734, 22.964], [-8.462, -7.291, 22.966], [-4.15, -4.846, 22.929], [-8.47, -2.393, 22.94], [-6.316, -10.942, 23.622], [-10.62, -8.551, 23.675], [-6.305, -6.064, 23.62], [-2.003, -3.575, 23.571], [-6.315, -1.182, 23.691]]}}, {"contact_face": "(010)", "contact_strains_percent": [-1.1, -2.9], "area_angstrom2": 105.8, "formula": "Ge57Te48Ti31Zn46", "electron_barrier_eV": 1.13, "hole_barrier_eV": 0.83, "interface_energy_J_per_m2": 1.06, "rough_electron_barriers_at_the_semiconductors_upper_and_lower_faces_from_the_field_in_its_middle_eV": [0.95, 1.31], "k_mesh": [4, 2, 1], "largest_force_eV_per_angstrom": 0.099, "relaxation_settled": true, "thickest_mixed_layer_angstrom": 0.5, "contact_atoms": 88, "contact_atoms_over_3.6_angstrom_from_the_semiconductors": 62, "structure_from_the_learned_potential": {"lattice_angstrom": [[-8.647, 0.0, 0.0], [-4.324, -12.229, 0.0], [-0.142, -6.07, 39.191]], "species": ["Ti", "Ti", "Ti", "Ti", "Ti", "Ge", "Ge", "Ge", "Ge", "Ge", "Ge", "Ge", "Ge", "Ge", "Ti", "Ti", "Ti", "Ti", "Ti", "Ge", "Ge", "Ge", "Ge", "Zn", "Zn", "Te", "Te", "Te", "Zn", "Te", "Te", "Te", "Zn", "Te", "Te", "Zn", "Zn", "Zn", "Zn", "Zn", "Te", "Zn", "Te", "Te", "Zn", "Te", "Te", "Te", "Te", "Te", "Zn", "Zn", "Zn", "Zn", "Te", "Te", "Te", "Te", "Zn", "Zn", "Zn", "Zn", "Te", "Te", "Te", "Te", "Zn", "Zn", "Zn", "Zn", "Te", "Te", "Te", "Te", "Zn", "Zn", "Zn", "Zn", "Te", "Te", "Te", "Te", "Zn", "Zn", "Zn", "Zn", "Te", "Te", "Te", "Te", "Zn", "Zn", "Zn", "Zn", "Te", "Te", "Zn", "Zn", "Zn", "Te", "Te", "Zn", "Zn", "Zn", "Te", "Zn", "Te", "Zn", "Te", "Te", "Zn", "Te", "Te", "Ti", "Te", "Zn", "Te", "Zn", "Ge", "Ge", "Ge", "Ge", "Ge", "Ti", "Ti", "Ti", "Ti", "Ti", "Ge", "Ge", "Ge", "Ge", "Ge", "Ge", "Ge", "Ge", "Ge", "Ti", "Ti", "Ti", "Ti", "Ti", "Ge", "Ge", "Ge", "Ge", "Ge", "Ge", "Ge", "Ge", "Ge", "Ge", "Ti", "Ti", "Ti", "Ti", "Ti", "Ge", "Ge", "Ge", "Ge", "Ge", "Ge", "Ge", "Ge", "Ge", "Ge", "Ti", "Ti", "Ti", "Ti", "Ti", "Ge", "Ge", "Ge", "Ge", "Ge", "Ge", "Ge", "Ge", "Ge", "Ge"], "cartesian_positions_angstrom": [[-4.21, -1.194, -16.336], [-4.196, -6.019, -16.377], [-8.543, -8.496, -16.341], [-4.218, -11.042, -16.244], [-8.538, -3.618, -16.251], [-10.667, -9.739, -15.656], [-6.373, -7.333, -15.655], [-2.044, -4.845, -15.522], [-2.056, 0.01, -15.411], [-6.416, -2.409, -15.32], [-4.247, -3.655, -14.915], [-8.509, -6.022, -14.891], [-8.536, -10.95, -14.826], [-8.578, -1.208, -14.457], [-10.711, -7.313, -14.303], [-6.405, -9.625, -14.203], [-10.663, -12.182, -14.192], [-6.308, -4.946, -14.225], [-2.14, -2.494, -14.149], [-3.779, -9.512, -13.954], [-4.657, -7.101, -13.947], [-4.29, -1.277, -13.514], [-8.531, -8.354, -13.522], [-8.642, -0.296, -12.02], [-8.663, -6.101, -12.039], [-2.151, -4.449, -11.979], [-10.976, -10.66, -11.949], [-6.451, -10.949, -11.837], [-4.421, -5.892, -11.788], [-6.615, -4.391, -11.631], [-4.319, -1.402, -9.821], [-8.604, -7.645, -9.807], [-6.458, -9.249, -9.798], [-4.346, -7.604, -9.775], [-8.665, -1.551, -9.691], [-2.256, -2.996, -9.65], [-10.803, -9.077, -9.653], [-6.401, -2.844, -9.408], [-4.299, -0.04, -7.601], [-8.656, -6.149, -7.59], [-10.8, -10.698, -7.589], [-4.344, -12.198, -7.56], [-2.159, -4.608, -7.57], [-6.495, -10.674, -7.568], [-4.313, -6.126, -7.555], [-6.489, -4.633, -7.511], [-8.647, -7.643, -5.405], [-4.324, -7.643, -5.405], [-4.324, -1.529, -5.405], [-8.647, -1.529, -5.405], [-6.486, -3.057, -5.405], [-2.162, -3.057, -5.405], [-6.486, -9.172, -5.405], [-10.809, -9.172, -5.405], [-6.486, -4.586, -3.243], [-2.162, -4.586, -3.243], [-6.486, -10.701, -3.243], [-10.809, -10.701, -3.243], [-8.647, -12.229, -3.243], [-4.324, -12.229, -3.243], [-4.324, -6.115, -3.243], [-8.647, -6.115, -3.243], [-4.324, -1.529, -1.081], [-8.647, -1.529, -1.081], [-4.324, -7.643, -1.081], [-8.647, -7.643, -1.081], [-6.486, -9.172, -1.081], [-10.809, -9.172, -1.081], [-2.162, -3.057, -1.081], [-6.486, -3.057, -1.081], [-6.486, -10.701, 1.081], [-10.809, -10.701, 1.081], [-2.162, -4.586, 1.081], [-6.486, -4.586, 1.081], [-4.324, -6.115, 1.081], [-8.647, -6.115, 1.081], [-4.324, -12.229, 1.081], [-8.647, -12.229, 1.081], [-4.324, -7.643, 3.243], [-8.647, -7.643, 3.243], [-8.647, -1.529, 3.243], [-4.324, -1.529, 3.243], [-2.162, -3.057, 3.243], [-6.486, -3.057, 3.243], [-10.809, -9.172, 3.243], [-6.486, -9.172, 3.243], [-2.162, -4.586, 5.405], [-6.486, -4.586, 5.405], [-10.809, -10.701, 5.405], [-6.486, -10.701, 5.405], [-4.324, -12.229, 5.405], [-8.647, -12.229, 5.405], [-8.647, -6.115, 5.405], [-4.324, -6.115, 5.405], [-4.329, -7.66, 7.519], [-8.635, -1.58, 7.517], [-2.18, -3.049, 7.529], [-6.469, -9.197, 7.575], [-6.461, -3.08, 7.58], [-4.326, -1.502, 7.588], [-8.65, -7.683, 7.605], [-10.827, -9.204, 7.599], [-4.379, -6.033, 9.562], [-8.569, -0.015, 9.555], [-2.139, -4.616, 9.652], [-8.657, -12.097, 9.697], [-6.551, -4.598, 9.776], [-8.652, -6.221, 9.798], [-6.401, -10.66, 9.798], [-10.832, -10.615, 9.861], [-2.136, -2.829, 11.545], [-4.012, -7.692, 11.578], [-4.469, -1.632, 11.679], [-4.31, -10.44, 11.916], [-8.56, -1.394, 11.9], [-6.524, -3.357, 12.181], [-8.732, -7.302, 12.294], [-6.388, -8.466, 12.467], [-6.468, -10.841, 13.48], [-6.282, -5.761, 13.577], [-2.144, -3.782, 13.823], [-11.361, -9.697, 13.944], [-10.286, -11.982, 13.976], [-4.376, -7.289, 14.297], [-8.688, -9.724, 14.285], [-4.256, -2.386, 14.304], [-8.604, -4.953, 14.329], [-4.282, -12.068, 14.297], [-2.202, -1.022, 14.856], [-6.543, -3.434, 14.924], [-2.193, -6.156, 14.94], [-6.483, -8.512, 15.069], [-4.344, -4.829, 15.456], [-8.725, -2.328, 15.539], [-8.672, -7.3, 15.696], [-8.642, -12.129, 15.757], [-4.349, -9.742, 15.771], [-6.539, -6.025, 16.387], [-6.489, -1.176, 16.405], [-10.858, -8.444, 16.431], [-6.508, -10.912, 16.438], [-2.169, -3.599, 16.471], [-4.323, -2.385, 17.128], [-8.664, -4.803, 17.13], [-4.377, -7.222, 17.156], [-8.72, -9.719, 17.106], [-4.315, -12.158, 17.08], [-2.174, -1.141, 17.812], [-6.506, -3.593, 17.8], [-2.183, -6.026, 17.791], [-6.533, -8.48, 17.858], [-10.841, -10.935, 17.826], [-8.669, -2.37, 18.555], [-4.35, -4.803, 18.562], [-8.679, -7.254, 18.592], [-4.343, -9.688, 18.571], [-8.673, -12.154, 18.568], [-2.177, -3.596, 19.31], [-6.519, -6.02, 19.291], [-10.839, -8.467, 19.293], [-6.507, -10.923, 19.281], [-6.507, -1.158, 19.273], [-4.338, -2.373, 20.026], [-8.672, -4.819, 20.052], [-4.352, -7.241, 20.02], [-8.683, -9.698, 20.018], [-4.34, -12.154, 19.986], [-6.509, -3.593, 20.734], [-2.178, -6.036, 20.768], [-6.524, -8.471, 20.752], [-10.837, -10.92, 20.727], [-2.17, -1.134, 20.74], [-4.351, -4.827, 21.517], [-8.675, -7.27, 21.512], [-4.343, -9.679, 21.488], [-8.68, -12.134, 21.457], [-8.67, -2.376, 21.504], [-2.158, -3.614, 22.216], [-6.526, -6.085, 22.21], [-10.826, -8.459, 22.201], [-6.526, -10.881, 22.131], [-6.537, -1.137, 22.16]]}, "structure_relaxed_in_r2scan": {"lattice_angstrom": [[-8.647, 0.0, 0.0], [-4.324, -12.229, 0.0], [-0.162, -6.108, 39.214]], "species": ["Ti", "Ti", "Ti", "Ti", "Ti", "Ge", "Ge", "Ge", "Ge", "Ge", "Ge", "Ge", "Ge", "Ge", "Ti", "Ti", "Ti", "Ti", "Ti", "Ge", "Ge", "Ge", "Ge", "Zn", "Zn", "Te", "Te", "Te", "Zn", "Te", "Te", "Te", "Zn", "Te", "Te", "Zn", "Zn", "Zn", "Zn", "Zn", "Te", "Zn", "Te", "Te", "Zn", "Te", "Te", "Te", "Te", "Te", "Zn", "Zn", "Zn", "Zn", "Te", "Te", "Te", "Te", "Zn", "Zn", "Zn", "Zn", "Te", "Te", "Te", "Te", "Zn", "Zn", "Zn", "Zn", "Te", "Te", "Te", "Te", "Zn", "Zn", "Zn", "Zn", "Te", "Te", "Te", "Te", "Zn", "Zn", "Zn", "Zn", "Te", "Te", "Te", "Te", "Zn", "Zn", "Zn", "Zn", "Te", "Te", "Zn", "Zn", "Zn", "Te", "Te", "Zn", "Zn", "Zn", "Te", "Zn", "Te", "Zn", "Te", "Te", "Zn", "Te", "Te", "Ti", "Te", "Zn", "Te", "Zn", "Ge", "Ge", "Ge", "Ge", "Ge", "Ti", "Ti", "Ti", "Ti", "Ti", "Ge", "Ge", "Ge", "Ge", "Ge", "Ge", "Ge", "Ge", "Ge", "Ti", "Ti", "Ti", "Ti", "Ti", "Ge", "Ge", "Ge", "Ge", "Ge", "Ge", "Ge", "Ge", "Ge", "Ge", "Ti", "Ti", "Ti", "Ti", "Ti", "Ge", "Ge", "Ge", "Ge", "Ge", "Ge", "Ge", "Ge", "Ge", "Ge", "Ti", "Ti", "Ti", "Ti", "Ti", "Ge", "Ge", "Ge", "Ge", "Ge", "Ge", "Ge", "Ge", "Ge", "Ge"], "cartesian_positions_angstrom": [[-4.172, -1.15, -16.371], [-4.171, -6.003, -16.334], [-8.516, -8.455, -16.336], [-4.185, -11.002, -16.22], [-8.511, -3.578, -16.272], [-10.638, -9.692, -15.617], [-6.394, -7.26, -15.612], [-2.014, -4.808, -15.564], [-2.023, 0.033, -15.456], [-6.386, -2.368, -15.324], [-4.209, -3.64, -14.894], [-8.495, -5.97, -14.825], [-8.502, -10.95, -14.84], [-8.573, -1.171, -14.465], [-10.711, -7.239, -14.299], [-6.371, -9.618, -14.189], [-10.667, -12.124, -14.222], [-6.309, -4.856, -14.225], [-2.11, -2.488, -14.155], [-3.722, -9.524, -13.894], [-4.66, -7.094, -13.946], [-4.359, -1.349, -13.528], [-8.575, -8.392, -13.549], [-8.694, -0.298, -12.008], [-8.678, -6.132, -12.076], [-2.174, -4.477, -11.998], [-10.979, -10.803, -11.869], [-6.495, -10.927, -11.819], [-4.466, -5.903, -11.793], [-6.648, -4.414, -11.61], [-4.332, -1.417, -9.848], [-8.624, -7.646, -9.813], [-6.453, -9.23, -9.813], [-4.337, -7.605, -9.766], [-8.696, -1.578, -9.683], [-2.279, -3.019, -9.65], [-10.809, -9.092, -9.663], [-6.416, -2.853, -9.412], [-4.299, -0.052, -7.624], [-8.66, -6.155, -7.604], [-10.804, -10.71, -7.579], [-4.36, -12.196, -7.577], [-2.164, -4.615, -7.56], [-6.504, -10.67, -7.57], [-4.318, -6.127, -7.563], [-6.494, -4.634, -7.503], [-8.647, -7.643, -5.405], [-4.324, -7.643, -5.405], [-4.324, -1.529, -5.405], [-8.647, -1.529, -5.405], [-6.486, -3.057, -5.405], [-2.162, -3.057, -5.405], [-6.486, -9.172, -5.405], [-10.809, -9.172, -5.405], [-6.486, -4.586, -3.243], [-2.162, -4.586, -3.243], [-6.486, -10.701, -3.243], [-10.809, -10.701, -3.243], [-8.647, -12.229, -3.243], [-4.324, -12.229, -3.243], [-4.324, -6.115, -3.243], [-8.647, -6.115, -3.243], [-4.324, -1.529, -1.081], [-8.647, -1.529, -1.081], [-4.324, -7.643, -1.081], [-8.647, -7.643, -1.081], [-6.486, -9.172, -1.081], [-10.809, -9.172, -1.081], [-2.162, -3.057, -1.081], [-6.486, -3.057, -1.081], [-6.486, -10.701, 1.081], [-10.809, -10.701, 1.081], [-2.162, -4.586, 1.081], [-6.486, -4.586, 1.081], [-4.324, -6.115, 1.081], [-8.647, -6.115, 1.081], [-4.324, -12.229, 1.081], [-8.647, -12.229, 1.081], [-4.324, -7.643, 3.243], [-8.647, -7.643, 3.243], [-8.647, -1.529, 3.243], [-4.324, -1.529, 3.243], [-2.162, -3.057, 3.243], [-6.486, -3.057, 3.243], [-10.809, -9.172, 3.243], [-6.486, -9.172, 3.243], [-2.162, -4.586, 5.405], [-6.486, -4.586, 5.405], [-10.809, -10.701, 5.405], [-6.486, -10.701, 5.405], [-4.324, -12.229, 5.405], [-8.647, -12.229, 5.405], [-8.647, -6.115, 5.405], [-4.324, -6.115, 5.405], [-4.336, -7.647, 7.516], [-8.638, -1.569, 7.515], [-2.178, -3.056, 7.545], [-6.474, -9.195, 7.588], [-6.469, -3.074, 7.584], [-4.324, -1.512, 7.579], [-8.648, -7.668, 7.602], [-10.825, -9.182, 7.594], [-4.421, -6.022, 9.581], [-8.547, 0.019, 9.542], [-2.172, -4.604, 9.672], [-8.647, -12.089, 9.656], [-6.581, -4.572, 9.788], [-8.669, -6.199, 9.8], [-6.401, -10.662, 9.803], [-10.795, -10.586, 9.838], [-2.17, -2.801, 11.56], [-4.061, -7.717, 11.554], [-4.519, -1.579, 11.705], [-4.257, -10.502, 11.971], [-8.583, -1.341, 11.872], [-6.542, -3.334, 12.196], [-8.731, -7.291, 12.282], [-6.418, -8.513, 12.438], [-6.463, -10.839, 13.525], [-6.21, -5.738, 13.588], [-2.037, -3.726, 13.813], [-11.364, -9.629, 13.935], [-10.303, -11.949, 13.979], [-4.341, -7.31, 14.277], [-8.691, -9.732, 14.292], [-4.219, -2.412, 14.281], [-8.575, -4.976, 14.351], [-4.288, -12.095, 14.305], [-2.195, -1.041, 14.878], [-6.542, -3.408, 14.882], [-2.181, -6.141, 14.886], [-6.467, -8.492, 15.062], [-4.33, -4.837, 15.504], [-8.725, -2.342, 15.556], [-8.661, -7.309, 15.712], [-8.636, -12.15, 15.744], [-4.356, -9.772, 15.76], [-6.532, -6.019, 16.365], [-6.493, -1.16, 16.358], [-10.836, -8.469, 16.389], [-6.512, -10.925, 16.422], [-2.175, -3.61, 16.463], [-4.332, -2.376, 17.136], [-8.664, -4.804, 17.143], [-4.364, -7.252, 17.14], [-8.712, -9.744, 17.13], [-4.31, -12.17, 17.115], [-2.18, -1.143, 17.842], [-6.503, -3.589, 17.806], [-2.178, -6.035, 17.8], [-6.516, -8.494, 17.884], [-10.844, -10.944, 17.836], [-8.669, -2.383, 18.531], [-4.344, -4.805, 18.522], [-8.671, -7.262, 18.569], [-4.336, -9.706, 18.574], [-8.672, -12.154, 18.567], [-2.188, -3.599, 19.316], [-6.507, -6.013, 19.274], [-10.838, -8.47, 19.289], [-6.498, -10.935, 19.314], [-6.512, -1.164, 19.275], [-4.341, -2.37, 20.036], [-8.676, -4.813, 20.059], [-4.348, -7.232, 20.011], [-8.67, -9.705, 20.036], [-4.337, -12.164, 20.044], [-6.512, -3.589, 20.763], [-2.188, -6.036, 20.815], [-6.513, -8.472, 20.801], [-10.835, -10.926, 20.752], [-2.167, -1.149, 20.778], [-4.357, -4.811, 21.534], [-8.671, -7.259, 21.472], [-4.331, -9.676, 21.495], [-8.679, -12.15, 21.466], [-8.672, -2.393, 21.53], [-2.148, -3.602, 22.236], [-6.529, -6.072, 22.209], [-10.813, -8.465, 22.201], [-6.52, -10.905, 22.151], [-6.542, -1.162, 22.178]]}}, {"contact_face": "(001)", "contact_strains_percent": [-0.4, -2.2], "area_angstrom2": 105.8, "formula": "Ge76Te50Ti41Zn46", "electron_barrier_eV": 0.98, "hole_barrier_eV": 0.98, "interface_energy_J_per_m2": 1.16, "rough_electron_barriers_at_the_semiconductors_upper_and_lower_faces_from_the_field_in_its_middle_eV": [0.88, 1.09], "k_mesh": [4, 2, 1], "largest_force_eV_per_angstrom": 0.088, "relaxation_settled": true, "thickest_mixed_layer_angstrom": 1.9, "contact_atoms": 117, "contact_atoms_over_3.6_angstrom_from_the_semiconductors": 85, "structure_from_the_learned_potential": {"lattice_angstrom": [[-8.647, 0.0, 0.0], [-4.324, -12.229, 0.0], [4.535, 1.754, 44.028]], "species": ["Ge", "Ge", "Ge", "Ge", "Ge", "Ge", "Ge", "Ge", "Ti", "Ge", "Ge", "Ti", "Ti", "Ti", "Ti", "Ti", "Ge", "Ti", "Ti", "Ge", "Ti", "Ti", "Ge", "Ge", "Ge", "Ge", "Ge", "Ge", "Te", "Zn", "Te", "Te", "Ti", "Zn", "Te", "Te", "Te", "Te", "Te", "Te", "Zn", "Zn", "Zn", "Zn", "Zn", "Zn", "Te", "Zn", "Te", "Zn", "Te", "Te", "Te", "Te", "Te", "Te", "Zn", "Zn", "Zn", "Zn", "Te", "Te", "Te", "Te", "Zn", "Zn", "Zn", "Zn", "Te", "Te", "Te", "Te", "Zn", "Zn", "Zn", "Zn", "Te", "Te", "Te", "Te", "Zn", "Zn", "Zn", "Zn", "Te", "Te", "Te", "Te", "Zn", "Zn", "Zn", "Zn", "Te", "Te", "Te", "Te", "Zn", "Zn", "Zn", "Zn", "Te", "Zn", "Te", "Zn", "Zn", "Te", "Te", "Zn", "Zn", "Zn", "Zn", "Te", "Te", "Zn", "Te", "Te", "Zn", "Te", "Te", "Te", "Zn", "Zn", "Te", "Zn", "Te", "Ge", "Ge", "Ge", "Ge", "Ti", "Ti", "Ge", "Ti", "Ti", "Ge", "Ti", "Ge", "Ge", "Ti", "Ti", "Ti", "Ti", "Ti", "Ge", "Ge", "Ge", "Ge", "Ge", "Ge", "Ge", "Ge", "Ge", "Ge", "Ge", "Ge", "Ge", "Ge", "Ge", "Ge", "Ge", "Ge", "Ge", "Ge", "Ti", "Ti", "Ti", "Ti", "Ti", "Ti", "Ti", "Ti", "Ti", "Ti", "Ge", "Ge", "Ge", "Ge", "Ge", "Ge", "Ge", "Ge", "Ge", "Ge", "Ge", "Ge", "Ge", "Ge", "Ge", "Ge", "Ge", "Ge", "Ge", "Ge", "Ti", "Ti", "Ti", "Ti", "Ti", "Ti", "Ti", "Ti", "Ti", "Ti", "Ge", "Ge", "Ge", "Ge", "Ge", "Ge", "Ge", "Ge", "Ge", "Ge"], "cartesian_positions_angstrom": [[-3.693, -4.914, -16.491], [-9.476, -9.858, -16.497], [-3.677, -9.796, -16.486], [-5.113, -7.404, -16.457], [-8.019, -2.568, -16.443], [-8.032, -12.244, -16.448], [-5.155, -2.521, -16.449], [-8.03, -7.314, -16.423], [-6.582, -4.959, -16.507], [-0.739, -0.036, -16.361], [-9.352, -4.967, -16.28], [-6.557, -9.817, -16.422], [-6.588, -0.045, -16.436], [-2.278, -2.486, -16.383], [-10.914, -7.368, -16.383], [-6.567, -7.439, -14.363], [-8.136, -9.761, -14.322], [-6.616, -2.474, -14.279], [-10.878, -9.677, -14.302], [-5.141, -5.045, -14.303], [-2.282, -0.059, -14.284], [-2.399, -4.918, -14.258], [-5.005, -0.076, -14.204], [-3.952, -2.578, -14.191], [-5.021, -9.783, -14.204], [-12.149, -12.145, -14.157], [-9.364, -7.41, -14.053], [-3.818, -7.393, -14.032], [-9.542, -2.508, -13.875], [-8.671, -5.938, -12.118], [-6.619, -4.363, -12.014], [-6.345, -10.761, -11.897], [-11.039, -7.572, -11.88], [-12.725, -12.123, -11.696], [-10.635, -10.43, -11.638], [-2.396, -4.849, -11.507], [-4.302, -1.408, -9.933], [-4.401, -7.6, -9.814], [-8.659, -7.566, -9.806], [-8.612, -1.596, -9.718], [-6.525, -9.201, -9.708], [-6.336, -2.998, -9.663], [-2.261, -2.949, -9.57], [-10.883, -9.05, -9.385], [-4.302, -0.123, -7.651], [-0.02, -0.021, -7.573], [-6.464, -4.59, -7.574], [-4.317, -6.125, -7.57], [-6.513, -10.722, -7.574], [-8.635, -6.089, -7.556], [-2.162, -4.601, -7.532], [-10.791, -10.769, -7.493], [-8.647, -7.643, -5.405], [-4.324, -7.643, -5.405], [-4.324, -1.529, -5.405], [-8.647, -1.529, -5.405], [-6.486, -3.057, -5.405], [-2.162, -3.057, -5.405], [-6.486, -9.172, -5.405], [-10.809, -9.172, -5.405], [-6.486, -4.586, -3.243], [-2.162, -4.586, -3.243], [-6.486, -10.701, -3.243], [-10.809, -10.701, -3.243], [-8.647, -12.229, -3.243], [-4.324, -12.229, -3.243], [-4.324, -6.115, -3.243], [-8.647, -6.115, -3.243], [-4.324, -1.529, -1.081], [-8.647, -1.529, -1.081], [-4.324, -7.643, -1.081], [-8.647, -7.643, -1.081], [-6.486, -9.172, -1.081], [-10.809, -9.172, -1.081], [-2.162, -3.057, -1.081], [-6.486, -3.057, -1.081], [-6.486, -10.701, 1.081], [-10.809, -10.701, 1.081], [-2.162, -4.586, 1.081], [-6.486, -4.586, 1.081], [-4.324, -6.115, 1.081], [-8.647, -6.115, 1.081], [-4.324, -12.229, 1.081], [-8.647, -12.229, 1.081], [-4.324, -7.643, 3.243], [-8.647, -7.643, 3.243], [-8.647, -1.529, 3.243], [-4.324, -1.529, 3.243], [-2.162, -3.057, 3.243], [-6.486, -3.057, 3.243], [-10.809, -9.172, 3.243], [-6.486, -9.172, 3.243], [-2.162, -4.586, 5.405], [-6.486, -4.586, 5.405], [-10.809, -10.701, 5.405], [-6.486, -10.701, 5.405], [-4.324, -12.229, 5.405], [-8.647, -12.229, 5.405], [-8.647, -6.115, 5.405], [-4.324, -6.115, 5.405], [-4.32, -1.571, 7.539], [-6.461, -9.143, 7.531], [-8.655, -1.57, 7.547], [-6.49, -3.078, 7.55], [-10.818, -9.176, 7.561], [-4.307, -7.618, 7.578], [-8.65, -7.648, 7.579], [-2.158, -3.109, 7.599], [-8.631, -12.138, 9.551], [-8.651, -0.032, 9.648], [-8.678, -6.069, 9.674], [-6.456, -10.711, 9.672], [-10.83, -10.739, 9.726], [-4.299, -6.095, 9.731], [-6.489, -4.599, 9.735], [-2.156, -4.544, 9.869], [-6.358, -2.853, 11.701], [-4.204, -1.411, 11.744], [-4.35, -7.691, 11.834], [-8.69, -7.738, 11.844], [-10.853, -9.278, 11.903], [-6.498, -9.254, 11.858], [-8.604, -1.389, 11.933], [-2.124, -3.049, 12.141], [-5.748, -4.6, 13.866], [-6.384, -10.543, 14.159], [-2.512, -4.369, 14.291], [-9.979, -11.792, 14.356], [-11.438, -9.281, 14.376], [-8.638, -9.246, 14.36], [-4.338, -2.109, 14.459], [-9.97, -6.687, 14.439], [-12.737, -11.788, 14.427], [-4.053, -6.731, 14.503], [-7.027, -1.874, 14.544], [-8.478, -4.291, 14.615], [-1.933, -1.018, 14.662], [-6.456, -7.811, 14.721], [-8.44, -11.75, 16.52], [-4.266, -9.289, 16.513], [-4.213, -4.388, 16.529], [-8.473, -6.858, 16.594], [-8.563, -1.965, 16.615], [-9.999, -9.284, 16.566], [-11.306, -11.783, 16.599], [-9.973, -4.323, 16.627], [-7.14, -9.374, 16.632], [-2.682, -6.873, 16.662], [-5.671, -1.979, 16.689], [-5.541, -11.693, 16.657], [-2.856, -2.056, 16.705], [-7.126, -4.448, 16.727], [-5.537, -6.723, 16.72], [-3.476, -0.698, 18.8], [-12.117, -10.515, 18.765], [-7.791, -8.062, 18.804], [-3.468, -5.613, 18.801], [-7.808, -3.161, 18.84], [-4.915, -3.224, 18.836], [-0.593, -0.754, 18.826], [-9.24, -10.532, 18.768], [-4.911, -8.114, 18.796], [-9.249, -5.654, 18.807], [-6.36, -5.633, 18.887], [-2.041, -3.186, 18.868], [-6.367, -0.739, 18.859], [-6.358, -10.522, 18.821], [-10.67, -8.091, 18.837], [-2.043, -0.735, 20.999], [-10.68, -10.525, 20.978], [-6.353, -8.076, 20.989], [-2.039, -5.629, 20.999], [-6.361, -3.179, 21.01], [-4.906, -5.649, 21.022], [-9.245, -3.193, 21.028], [-4.915, -0.738, 21.011], [-4.907, -10.532, 21.0], [-9.234, -8.088, 21.006], [-3.476, -3.172, 21.032], [-7.798, -0.734, 21.038], [-7.806, -10.52, 21.004], [-3.468, -8.082, 21.01], [-7.816, -5.622, 21.017], [-1.314, -1.942, 23.192], [-9.959, -11.747, 23.207], [-5.635, -9.296, 23.184], [-9.976, -6.859, 23.196], [-5.636, -4.407, 23.196], [-2.763, -4.422, 23.206], [-7.049, -1.96, 23.231], [-7.091, -11.742, 23.204], [-11.385, -9.313, 23.202], [-7.081, -6.864, 23.186], [-4.195, -6.86, 23.212], [-8.52, -4.409, 23.211], [-4.218, -1.959, 23.216], [-4.197, -11.74, 23.225], [-8.527, -9.301, 23.211], [-8.535, -1.958, 25.353], [-8.523, -11.742, 25.406], [-4.2, -9.3, 25.355], [-8.517, -6.842, 25.344], [-4.212, -4.398, 25.38], [-2.765, -6.864, 25.409], [-7.067, -4.41, 25.401], [-2.771, -1.965, 25.372], [-11.39, -11.769, 25.416], [-7.084, -9.296, 25.385], [-9.956, -4.406, 25.379], [-5.618, -2.003, 25.487], [-5.639, -11.724, 25.405], [-9.954, -9.31, 25.425], [-5.643, -6.818, 25.395]]}, "structure_relaxed_in_r2scan": {"lattice_angstrom": [[-8.647, 0.0, 0.0], [-4.324, -12.229, 0.0], [4.583, 1.76, 44.17]], "species": ["Ge", "Ge", "Ge", "Ge", "Ge", "Ge", "Ge", "Ge", "Ti", "Ge", "Ge", "Ti", "Ti", "Ti", "Ti", "Ti", "Ge", "Ti", "Ti", "Ge", "Ti", "Ti", "Ge", "Ge", "Ge", "Ge", "Ge", "Ge", "Te", "Zn", "Te", "Te", "Ti", "Zn", "Te", "Te", "Te", "Te", "Te", "Te", "Zn", "Zn", "Zn", "Zn", "Zn", "Zn", "Te", "Zn", "Te", "Zn", "Te", "Te", "Te", "Te", "Te", "Te", "Zn", "Zn", "Zn", "Zn", "Te", "Te", "Te", "Te", "Zn", "Zn", "Zn", "Zn", "Te", "Te", "Te", "Te", "Zn", "Zn", "Zn", "Zn", "Te", "Te", "Te", "Te", "Zn", "Zn", "Zn", "Zn", "Te", "Te", "Te", "Te", "Zn", "Zn", "Zn", "Zn", "Te", "Te", "Te", "Te", "Zn", "Zn", "Zn", "Zn", "Te", "Zn", "Te", "Zn", "Zn", "Te", "Te", "Zn", "Zn", "Zn", "Zn", "Te", "Te", "Zn", "Te", "Te", "Zn", "Te", "Te", "Te", "Zn", "Zn", "Te", "Zn", "Te", "Ge", "Ge", "Ge", "Ge", "Ti", "Ti", "Ge", "Ti", "Ti", "Ge", "Ti", "Ge", "Ge", "Ti", "Ti", "Ti", "Ti", "Ti", "Ge", "Ge", "Ge", "Ge", "Ge", "Ge", "Ge", "Ge", "Ge", "Ge", "Ge", "Ge", "Ge", "Ge", "Ge", "Ge", "Ge", "Ge", "Ge", "Ge", "Ti", "Ti", "Ti", "Ti", "Ti", "Ti", "Ti", "Ti", "Ti", "Ti", "Ge", "Ge", "Ge", "Ge", "Ge", "Ge", "Ge", "Ge", "Ge", "Ge", "Ge", "Ge", "Ge", "Ge", "Ge", "Ge", "Ge", "Ge", "Ge", "Ge", "Ti", "Ti", "Ti", "Ti", "Ti", "Ti", "Ti", "Ti", "Ti", "Ti", "Ge", "Ge", "Ge", "Ge", "Ge", "Ge", "Ge", "Ge", "Ge", "Ge"], "cartesian_positions_angstrom": [[-3.714, -4.92, -16.54], [-9.501, -9.87, -16.548], [-3.754, -9.879, -16.477], [-5.138, -7.427, -16.493], [-8.08, -2.575, -16.506], [-8.087, -12.292, -16.532], [-5.186, -2.5, -16.52], [-8.087, -7.316, -16.479], [-6.622, -4.962, -16.546], [-0.801, -0.02, -16.415], [-9.413, -4.99, -16.297], [-6.602, -9.849, -16.487], [-6.623, -0.056, -16.487], [-2.347, -2.504, -16.45], [-10.938, -7.412, -16.435], [-6.619, -7.305, -14.432], [-8.116, -9.768, -14.395], [-6.689, -2.606, -14.371], [-10.894, -9.728, -14.302], [-5.194, -5.042, -14.351], [-2.355, -0.02, -14.328], [-2.465, -4.904, -14.276], [-5.026, -0.06, -14.271], [-4.007, -2.622, -14.265], [-5.226, -9.631, -14.14], [-12.01, -12.333, -14.122], [-9.352, -7.459, -14.035], [-3.703, -7.417, -14.153], [-9.615, -2.468, -13.926], [-8.658, -5.983, -12.091], [-6.643, -4.371, -12.01], [-6.392, -10.883, -11.852], [-11.066, -7.576, -11.981], [-12.674, -12.09, -11.718], [-10.627, -10.37, -11.63], [-2.401, -4.857, -11.533], [-4.309, -1.422, -9.936], [-4.4, -7.581, -9.822], [-8.595, -7.57, -9.783], [-8.606, -1.581, -9.727], [-6.471, -9.228, -9.709], [-6.356, -2.999, -9.668], [-2.246, -2.952, -9.602], [-10.855, -8.992, -9.386], [-4.309, -0.124, -7.674], [-0.015, -0.016, -7.596], [-6.454, -4.581, -7.561], [-4.312, -6.117, -7.585], [-6.51, -10.735, -7.559], [-8.615, -6.079, -7.565], [-2.15, -4.596, -7.534], [-10.789, -10.748, -7.5], [-8.647, -7.643, -5.405], [-4.324, -7.643, -5.405], [-4.324, -1.529, -5.405], [-8.647, -1.529, -5.405], [-6.486, -3.057, -5.405], [-2.162, -3.057, -5.405], [-6.486, -9.172, -5.405], [-10.809, -9.172, -5.405], [-6.486, -4.586, -3.243], [-2.162, -4.586, -3.243], [-6.486, -10.701, -3.243], [-10.809, -10.701, -3.243], [-8.647, -12.229, -3.243], [-4.324, -12.229, -3.243], [-4.324, -6.115, -3.243], [-8.647, -6.115, -3.243], [-4.324, -1.529, -1.081], [-8.647, -1.529, -1.081], [-4.324, -7.643, -1.081], [-8.647, -7.643, -1.081], [-6.486, -9.172, -1.081], [-10.809, -9.172, -1.081], [-2.162, -3.057, -1.081], [-6.486, -3.057, -1.081], [-6.486, -10.701, 1.081], [-10.809, -10.701, 1.081], [-2.162, -4.586, 1.081], [-6.486, -4.586, 1.081], [-4.324, -6.115, 1.081], [-8.647, -6.115, 1.081], [-4.324, -12.229, 1.081], [-8.647, -12.229, 1.081], [-4.324, -7.643, 3.243], [-8.647, -7.643, 3.243], [-8.647, -1.529, 3.243], [-4.324, -1.529, 3.243], [-2.162, -3.057, 3.243], [-6.486, -3.057, 3.243], [-10.809, -9.172, 3.243], [-6.486, -9.172, 3.243], [-2.162, -4.586, 5.405], [-6.486, -4.586, 5.405], [-10.809, -10.701, 5.405], [-6.486, -10.701, 5.405], [-4.324, -12.229, 5.405], [-8.647, -12.229, 5.405], [-8.647, -6.115, 5.405], [-4.324, -6.115, 5.405], [-4.317, -1.554, 7.539], [-6.454, -9.148, 7.558], [-8.662, -1.552, 7.546], [-6.494, -3.05, 7.544], [-10.82, -9.18, 7.581], [-4.303, -7.616, 7.57], [-8.648, -7.658, 7.557], [-2.162, -3.103, 7.616], [-8.624, -12.133, 9.578], [-8.643, -0.029, 9.682], [-8.688, -6.056, 9.635], [-6.452, -10.695, 9.705], [-10.821, -10.722, 9.742], [-4.309, -6.073, 9.729], [-6.498, -4.584, 9.694], [-2.156, -4.536, 9.867], [-6.352, -2.861, 11.68], [-4.19, -1.425, 11.746], [-4.397, -7.652, 11.828], [-8.703, -7.664, 11.832], [-10.888, -9.181, 11.902], [-6.551, -9.248, 11.926], [-8.588, -1.396, 11.956], [-2.108, -3.074, 12.196], [-5.76, -4.593, 13.839], [-6.339, -10.472, 14.203], [-2.501, -4.375, 14.319], [-9.968, -11.811, 14.458], [-11.476, -9.307, 14.374], [-8.668, -9.202, 14.39], [-4.373, -2.082, 14.494], [-10.03, -6.745, 14.507], [-12.735, -11.802, 14.519], [-4.077, -6.76, 14.539], [-7.062, -1.881, 14.59], [-8.428, -4.423, 14.696], [-2.012, -0.926, 14.689], [-6.55, -7.675, 14.706], [-8.452, -11.779, 16.561], [-4.26, -9.299, 16.543], [-4.211, -4.411, 16.527], [-8.498, -6.859, 16.641], [-8.569, -1.974, 16.667], [-10.018, -9.29, 16.584], [-11.302, -11.804, 16.669], [-9.963, -4.364, 16.667], [-7.12, -9.37, 16.627], [-2.737, -6.906, 16.719], [-5.664, -2.005, 16.732], [-5.559, -11.705, 16.714], [-2.818, -2.1, 16.702], [-7.08, -4.462, 16.774], [-5.573, -6.748, 16.742], [-3.476, -0.76, 18.834], [-12.128, -10.526, 18.825], [-7.802, -8.084, 18.85], [-3.49, -5.628, 18.854], [-7.81, -3.193, 18.894], [-4.909, -3.224, 18.897], [-0.601, -0.769, 18.884], [-9.236, -10.558, 18.809], [-4.914, -8.103, 18.839], [-9.254, -5.663, 18.876], [-6.358, -5.665, 18.957], [-2.04, -3.202, 18.916], [-6.373, -0.77, 18.92], [-6.372, -10.53, 18.855], [-10.675, -8.107, 18.883], [-2.048, -0.754, 21.072], [-10.679, -10.54, 21.031], [-6.358, -8.084, 21.052], [-2.043, -5.641, 21.073], [-6.363, -3.194, 21.082], [-4.913, -5.655, 21.102], [-9.248, -3.198, 21.087], [-4.907, -0.756, 21.071], [-4.915, -10.535, 21.052], [-9.235, -8.099, 21.06], [-3.48, -3.205, 21.098], [-7.807, -0.747, 21.107], [-7.813, -10.543, 21.047], [-3.477, -8.091, 21.067], [-7.825, -5.633, 21.087], [-1.322, -1.955, 23.271], [-9.963, -11.765, 23.267], [-5.655, -9.31, 23.249], [-9.971, -6.871, 23.277], [-5.644, -4.417, 23.275], [-2.756, -4.438, 23.286], [-7.052, -1.972, 23.3], [-7.094, -11.748, 23.271], [-11.385, -9.32, 23.248], [-7.085, -6.872, 23.264], [-4.194, -6.877, 23.283], [-8.521, -4.417, 23.279], [-4.218, -1.973, 23.276], [-4.211, -11.749, 23.283], [-8.523, -9.316, 23.26], [-8.534, -1.979, 25.437], [-8.532, -11.747, 25.49], [-4.194, -9.308, 25.413], [-8.508, -6.872, 25.456], [-4.217, -4.404, 25.462], [-2.756, -6.853, 25.49], [-7.064, -4.427, 25.49], [-2.774, -1.985, 25.451], [-11.384, -11.784, 25.464], [-7.09, -9.293, 25.466], [-9.958, -4.421, 25.47], [-5.62, -2.027, 25.557], [-5.663, -11.743, 25.466], [-9.965, -9.334, 25.481], [-5.651, -6.853, 25.473]]}}], "notes_on_the_results": {"notes": ["in 1 of its 4 cells the two crystals have mixed, so the interface isn't abrupt: the barrier there is that of the mixed layer found, and not of the contact's own crystal and face, and the interface energy includes the heat of that reaction, as far as this thin cell and short search let it go", "the search could add or remove atoms at the chemical potentials given, as if from a reservoir, and the interface energy includes what that gained; had the two crystals been their only source, with pure elements left over, the same cells would give 1.36 J/m², or less if those elements reacted in turn", "the calculated gap is 0.2 to 0.4 eV narrower than the measured one"]}, "run_times": ["structure search with the learned potential PET-MAD, 7 runs (127 to 213 atoms): 701 to 1,389 s each on 16 vCPUs (AMD EPYC).", "r²SCAN relaxation in our DFT code (127 atoms): 160 s on 16 vCPUs (AMD EPYC).", "r²SCAN single point in our DFT code (127 atoms): 467 s on 16 vCPUs (AMD EPYC).", "r²SCAN relaxation in our DFT code, 3 runs (182 to 213 atoms): 181 to 926 s each on 60 vCPUs (AMD EPYC, Intel Xeon).", "r²SCAN single point in our DFT code, 3 runs (182 to 213 atoms): 181 to 441 s each on 60 vCPUs (AMD EPYC)."]}